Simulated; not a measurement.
{"formula": "Cu2SiS3", "space_group": "Cc", "property": "point defect", "of": {"defect": "Si on S's site", "site": ["S", "4a", 0.387, 0.0758, 0.1442]}, "method": {"name": "r²SCAN supercell at one k-point, searched from several starting structures in PBEsol, corrected for its size, and set against HSE06's band edges", "program": "VASP 6.6.1, with our DFT code for the band edges and the permittivity, and pydefect 0.10.1 for the correction", "known_error": "This sort of defect wasn't checked systematically, but donors' levels deeper than 0.1 eV were 0.4 eV from measured ones on average, and anion vacancies' 0.6 eV; formation energies were 0.5 eV off for Schottky and Frenkel pairs, nearly all in halides, and a like calculation of neutral oxygen vacancies was 0.8 eV off."}, "notes": ["The remaining notes are on the crystal's structure and ground state.", "r²SCAN puts Cu's and Ag's filled d levels too high, so such a compound's gap is typically 0.6 to 1.1 eV too narrow, and can close."], "caution": "Some of these results are doubtful; see the notes after them.", "values": {"host_band_gap_eV": 2.46, "stable_charges": [0, -1, -2], "further_charges_may_be_stable": true, "transition_levels": [{"charges": "0/-1", "above_valence_band_eV": null, "below_conduction_band_eV": null}, {"charges": "-1/-2", "above_valence_band_eV": null, "below_conduction_band_eV": null}], "formation_energy_with_fermi_level_at_valence_band_top_eV": {"0": null, "-1": null, "-2": 4.44}, "formation_energy_with_fermi_level_in_mid_gap_eV": null, "growth_for_these_energies": {"favours_the_defect": "most", "chemical_potentials_from_elements_at_0_K_eV": {"Si": -0.28, "S": -1.0}, "in_equilibrium_with": ["the phases into which the crystal would decompose, in its place", "solid Cu₄Si from our own calculations", "solid SiS₂ from the Materials Project"]}, "unpaired_electrons": {"-1": 1, "-2": 0}}, "structure": {"cell": {"a": 6.308, "b": 11.103, "c": 6.288, "beta": 108.32}, "sites": [["Cu", "4a", 0, 0.0875, 0], ["Cu", "4a", 0, 0.2549, 0.4969], ["Si", "4a", 0.0215, 0.4152, 0.0197], ["S", "4a", 0.3716, 0.4158, 0.1168], ["S", "4a", 0.3821, 0.2387, 0.6171], ["S", "4a", 0.387, 0.0758, 0.1442]], "relaxed_in": "r²SCAN", "starting_structure": "a calculated one from the Materials Project"}, "ground_state": {"method": "r²SCAN", "program": "our DFT code", "energy_above_hull_meV_per_atom": 6, "magnetic_order": "none"}, "notes_on_the_results": {"notes": ["Charges from 0 to −2 were calculated, in a supercell of 48 atoms whose images lie 9.6 Å apart. There, at one mean-value k-point, away from Γ, VASP relaxed eight defect structures with PBEsol, and then, with r²SCAN, the best at each charge that the defect held. A relaxation stops, often at its first step in the second functional, once it is predicted to gain under 4 meV more in the first or 8 meV in the second, and that gain is counted. One that runs out of steps may have up to 50 meV left. The size correction (after Kumagai and Oba) uses a static permittivity of 9.0 to 10.7 by axis. Of three sites it is on the one that is lowest at a charge of −2, by 1.47 and 1.51 eV in PBEsol. Its other charges were started only there, and on another site its levels may differ.", "Aligned by the mean electrostatic potential, HSE06's valence-band top lies 0.72 eV below r²SCAN's, and its conduction-band bottom 0.11 eV above r²SCAN's, whose gap is 1.63 eV with the supercell's settings. Unless it is said below, a deep level stays put while those edges move, so its depth changes by that edge's shift.", "The level (0/−1) isn't given: a further hole may well be held like the one before it, but this method can't show how deeply. It isn't known whether the defect can turn positive. It isn't clear whether one of its orbitals shifts with a band edge from r²SCAN to HSE06, which leaves its formation energy and its level (−1/−2) unsettled.", "At a charge of −2, it has 2 Cu at 2.24 Å and 2 Si at 2.24 Å, where S had 2 Si at 2.22 to 2.25 Å and 2 Cu at 2.32 Å. At a charge of −1, with one unpaired electron and 61% of the atoms' spin on one Si and two Cu, it has 2 Cu at 2.28 Å and 2 Si at 2.29 Å, where S had 2 Si at 2.22 to 2.25 Å and 2 Cu at 2.32 Å.", "These energies put the crystal 6 meV per atom above its competing phases of other formulas, which is within the functional's error, so it is taken as level with them, which narrows the chemical potentials' range or fixes them.", "At a charge of −2 the defect can capture a hole from the valence-band top, which frees 1.73 eV. Its luminescence isn't settled, since its level (−1/−2) turns on whether one of its orbitals moves with a band edge, which is in doubt, so these numbers are only for information. The atoms then move, by 1.5 amu^½ Å in mass-weighted distance, and give 0.15 eV to phonons, so the emission peaks at 1.58 eV. Of that relaxation, 0.04 eV is the correction for the cell's size, mostly for the ions' polarisation beyond it. The motion and its forces are only those within the cell. By the forces that set off that motion, the phonons' mean energy is 45 meV, and so the Huang–Rhys factor is 3.3. That makes the band 0.19 eV wide at half its height in the cold, and 0.23 eV at 300 K. The two states' parabolas cross 4.2 eV up, which is the classical barrier to capture without light. Any error in HSE06's gap passes into these energies.", "These further numbers aren't settled. By r²SCAN's own states, at 0, −1 and −2, (0/−1) lies 0.45 eV inside the valence band. A carrier in a wide orbital is counted from its band edge there, and moves with it from r²SCAN to HSE06. The energy of so spread a hole depends on the cell. At its one k-point, the perfect crystal's highest filled level lies 0.11 eV below the valence-band top.", "These numbers aren't settled, and are only for information. With the Fermi level at the valence-band top, the formation energy came out at 2.59 eV or less at a charge of 0 and 2.72 eV at −1. A bound isn't a run's energy, but that of the next charge with a weakly bound carrier added. Counted from the valence-band top, the runs put the level (−1/−2) at 1.73 eV. In mid-gap the formation energy came out at 1.49 eV.", "With the Fermi level less than 0.23 eV below the conduction-band bottom its energy is below zero, so it would form until it had pushed the Fermi level back.", "Only the nearest neighbours are listed, so longer bonds may be left out. HSE06 often makes so wide a gap too narrow, by a few tenths of an eV or, in the widest, by over 2 eV, so levels may lie further from one edge or both than is given, and one just inside the true gap may be missed. The edges' error also passes into the formation energies of charged states, and of those with a shallow or localised carrier."]}, "run_times": {"this_property": ["Our DFT code, r²SCAN single point (12 atoms, 45 k-points): 6 s on 4 vCPUs (AMD EPYC 9R45).", "Our DFT code, HSE06 single point with band energies (12 atoms, 45 k-points, bands at 4 k-points): 86 s on 16 vCPUs (AMD EPYC).", "Our DFT code, r²SCAN single point with band energies (12 atoms, 108 k-points, bands at 4 k-points): 20 s on 4 vCPUs (AMD EPYC).", "Our DFT code, r²SCAN DFPT Γ-point phonons, permittivity and Born charges with their ground state (12 atoms, 80 k-points, further k-points of its own for the field's response): 86 s on 16 vCPUs (AMD EPYC).", "pydefect, finite-size charge corrections, 9 runs: 2 to 3 s each on 4 vCPUs (AMD EPYC), summing to 20 s.", "Its runs, timed or not, include those on the perfect crystal, and any on an element, but not those behind its hull of competing phases."]}}